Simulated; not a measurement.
{"formula": "Pt2SnGe2", "space_group": "C2/m", "property": "relaxed structure and formation energy", "method": {"name": "r²SCAN", "program": "our DFT code", "known_error": "On alloys and other crystals with few anions or none in our tests, it missed measured formation enthalpies by 0.05 eV per atom and volumes by 1.5% on average. Its competing phases and elements may have used any of our builds. Put on one zero, their energies agreed within 0.13 meV per atom in nine of ten, but about one magnetic run in fifty ended in another state."}, "notes": ["A learned potential took the relaxation's first steps, and DFT finished it. No distortion of lower symmetry was looked for, except any that an order of spins or orbitals brings, so the crystal may be unstable against one.", "The values with spin–orbit coupling rest on a further run, with no atom moved. All the others leave it out. In our tests on six compounds, our DFT code and VASP differed by 0.01 eV per atom on average in the coupling's effect on the formation energy.", "The hull is built from a list of measured and predicted phases of these elements, in the same method. Most of those were relaxed by a learned potential and then loosely by DFT, which in a few left the potential's cell as it was.", "In our tests the cohesive energies of 22 transition metals missed by 0.4 eV per atom on average, and a compound carries its elements' errors in proportion.", "The states at the Fermi level are averaged over about 0.1 eV.", "The formation energy is relative to fcc Pt, grey Sn and diamond Ge.", "Our list of phases has no other structure of this formula, so none was compared.", "r²SCAN puts grey tin, the reference for Sn, about 0.1 eV per atom too far below white tin, the metal (against the real difference in Mehl et al., arXiv:2010.07168). So a metal's formation energy can be about 0.1 eV too high for each Sn atom, as our fit to measured intermetallics also finds, with a wide scatter. That changes its energy above the hull only where elemental Sn is a competing phase."], "values": {"formation_energy_eV_per_atom": -0.388, "energy_above_hull_meV_per_atom": 59, "cohesive_energy_eV_per_atom": 4.86, "band_gap_eV": 0.0, "states_at_fermi_level_per_eV_per_atom": 0.36, "unenhanced_sommerfeld_coefficient_mJ_per_K2_per_mol_of_atoms": 0.85, "density_g_per_cm3": 11.45, "volume_Å3_per_atom": 18.97, "magnetic_order": "none", "formation_energy_with_spin_orbit_eV_per_atom": -0.367, "band_gap_with_spin_orbit_eV": 0.0, "states_at_fermi_level_with_spin_orbit_per_eV_per_atom": 0.37, "dimensions_of_bonding": 3, "is_polar": false, "nearest_neighbours_Å": {"Ge–Ge": 2.46, "Pt–Ge": 2.48, "Pt–Sn": 2.75}, "neighbours": {"Pt": "3 Ge (2 at 2.48 and 1 at 2.53 Å), 3 Sn (1 at 2.75 and 2 at 2.86 Å) and 2 Pt at 2.92 Å", "Sn": "6 Pt (2 at 2.75 and 4 at 2.86 Å)", "Ge": "3 Ge (1 at 2.46 and 2 at 2.81 Å) and 3 Pt (2 at 2.48 and 1 at 2.53 Å)"}, "shortest_distances_of_other_pairs_Å": {"Sn–Ge": 3.63, "Sn–Sn": 3.71}, "lowest_mixture_of_other_formulas": [{"formula": "Pt2Ge3", "space_group": "Pnma", "share_of_atoms": 0.5, "formation_energy_eV_per_atom": -0.408, "structure_is_from": "the Materials Project"}, {"formula": "PtSn", "space_group": "P6_3/mmc", "share_of_atoms": 0.4, "formation_energy_eV_per_atom": -0.607, "structure_is_from": "the Materials Project"}, {"formula": "Ge", "share_of_atoms": 0.1}], "energy_above_that_mixture_meV_per_atom": 59}, "structure": {"cell": {"a": 8.832, "b": 3.709, "c": 5.953, "beta": 103.44}, "sites": [["Pt", "4i", 0.2563, 0, 0.8128], ["Sn", "2a", 0, 0, 0], ["Ge", "4i", 0.357, 0, 0.4487]], "relaxed_in": "r²SCAN", "before_relaxation": {"source": "a calculated one from the Alexandria database", "space_group": "C2/m", "cell": {"a": 8.966, "b": 3.743, "c": 5.983, "beta": 103.54}, "sites": [["Pt", "4i", 0.2567, 0, 0.814], ["Sn", "2a", 0, 0, 0], ["Ge", "4i", 0.3573, 0, 0.4481]]}}, "notes_on_the_results": {"notes": ["No lower state came from starting with parallel spins."]}, "run_times": {"relaxation_and_ground_state": ["The learned potential PET-MAD, first guess at the structure, which DFT may not use (5 atoms): 16 s on 4 vCPUs (AMD EPYC).", "Our DFT code, r²SCAN single point, 5 runs (5 atoms): from 9 s (384 k-points, light settings) to 18 s (972 k-points) on 4 vCPUs (AMD EPYC), summing to 66 s.", "Our DFT code, r²SCAN relaxation, 2 runs (5 atoms, 5 steps): 12 s (480 k-points) and 13 s (972 k-points) on 16 vCPUs (AMD EPYC).", "Our DFT code, r²SCAN single point with band energies (5 atoms, 576 k-points, bands at 593 k-points): 10 s on 16 vCPUs (AMD EPYC).", "Our DFT code, r²SCAN single point with density of states (5 atoms, 225 k-points, 1,800-point k-mesh for the density of states): 10 s on 16 vCPUs (AMD EPYC).", "Our DFT code, r²SCAN+SOC single point with density of states (5 atoms, 225 k-points, 1,800-point k-mesh for the density of states): 22 s on 16 vCPUs (AMD EPYC).", "Together these used 23 vCPU-minutes."]}}